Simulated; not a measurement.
{"formula": "La2Ir2AsPO2", "space_group": "P4mm", "property": "plasma frequency and Fermi velocity", "method": {"name": "r²SCAN", "program": "The DFT code and BoltzTraP2 26.3.1", "known_error": "In our tests on 28 metals, its plasma frequencies missed the measured ones by 13% in the median and were mostly too high, most of all in the magnets Fe and FeSn, at 1.7 and 2.6 times the measured."}, "notes": ["BoltzTraP2 interpolated the bands from 360 irreducible k-points. The sums over the Fermi surface are at 300 K, without spin–orbit coupling. The plasma frequency is Drude's, unscreened. All electrons are taken to have one mean free path λ, which isn't calculated. Correlations that make electrons heavier are left out."], "structure": {"cell": {"a": 4.038, "c": 8.722}, "sites": [["La", "1a", 0, 0, 0], ["La", "1b", 0.5, 0.5, 0.2844], ["Ir", "2c", 0.5, 0, 0.6574], ["As", "1a", 0, 0, 0.491], ["P", "1b", 0.5, 0.5, 0.7956], ["O", "2c", 0.5, 0, 0.1449]], "relaxed_in": "r²SCAN", "starting_structure": "a calculated one from the Open Quantum Materials Database"}, "values": {"plasma_frequency_eV": 3.18, "rms_fermi_velocity_1e5_m_per_s": 5.01, "resistivity_times_mean_free_path_1e-16_ohm_m2": 24.6, "lowest_plasma_frequency_eV": 0.67, "highest_plasma_frequency_eV": 3.86, "resistivity_times_mean_free_path_along_best_axis_1e-16_ohm_m2": 16.7, "resistivity_times_mean_free_path_along_worst_axis_1e-16_ohm_m2": 427}, "ground_state": {"method": "r²SCAN", "program": "dft", "energy_above_hull_meV_per_atom": 0, "magnetic_order": "none"}, "notes_on_the_results": {"notes": ["The plasma frequency is 3.86 eV in the ab plane and 0.67 along c, with a root mean square of 3.18. On their own k-mesh, these sums have 0.27 states per eV and atom at the Fermi level.", "The resistivity times λ is 16.7 × 10⁻¹⁶ Ω m² in the ab plane and 427 along c, with a harmonic mean of 24.6."]}, "run_times": {"this_property": ["r²SCAN single point with band energies, 2 runs (8 atoms, 294 k-points): 23 s (bands at 65 k-points) and 27 s (bands at 147 k-points) on 4 vCPUs (AMD EPYC).", "r²SCAN single point with band energies, 3 runs (8 atoms, 294 k-points): from 17 s to 21 s (both of those: bands at 320 k-points) on 16 vCPUs (AMD EPYC), summing to 58 s.", "BoltzTraP2, band interpolation and Boltzmann transport, 3 runs (8 atoms, 2 bands): from 2 s (65 irreducible k-points) to 4 s (360 irreducible k-points) on 4 vCPUs (AMD EPYC), summing to 8 s.", "Together these used 19 vCPU-minutes."]}}